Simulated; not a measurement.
{"film": "organosilicate glass (SiCOH) with one methyl group to three Si", "guest": "La", "charge": "+1", "method": "Plane-wave PAW DFT in our DFT code, at Γ, in fixed periodic cells with one added atom of the guest. Many starts were proposed by a learned potential, and r²SCAN found every structure here, with a cutoff of 330 eV, coarse grids and a held total spin. Energies are single points at those structures, with a free spin and the program's search for lower electronic states, in r²SCAN, r²SCAN+rVV10 and PBEsol at 570 eV, and in HSE06 and DD-PBE0 at 510 eV. (The cutoffs are smooth, and the program's warnings quote their upper ends, 10% higher.) Another method may prefer another site, spin or path than r²SCAN's. DD-PBE0 is PBE0 with 1/ε∞ of exact exchange, here 0.48. A full shell with a wide gap was tested for a magnetic state only in r²SCAN. There is no spin–orbit coupling, and no thermal or zero-point term. A cell's highest filled and lowest empty Kohn–Sham levels are given where they lie at the guest, shifted for its images, which can put them outside the gap.", "cells": "The film is modelled by 5 periodic cells, with no surface, which were chosen from 12 for a low energy and a wide gap. Each was built from chosen groups, with no dangling bond, by Wooten, Winer and Weaire's bond switching on our own rough springs, at a chosen 1.72 g/cm³, so its chemistry is assumed, and a deposited film has more defects. The learned potential PET-MAD-S 1.6 then relaxed each, with or without a brief anneal, and kept whichever of 60 or more local disturbances lowered it, and r²SCAN+rVV10 relaxed it to zero stress. This record uses 3 of them.", "check_against_measurements": "This film and charge haven't been checked. In the method's main check, which it missed, singly charged ions' barriers in SiO₂ and As₂Se₃ were about a quarter too low. Six looser comparisons were from 56% too low to 31% too high, and four disputed or doubtful measurements were missed by factors of 2 to 9.", "known_errors": "Cells' barriers scatter by a median 21% of their mean. A missed chain leaves a barrier too high, and a missed site too low. Searched twice as hard from another seed, 11 barriers under 2.8 eV moved by a mean of 7% (37% at worst). Higher ones are usually too high: 11 moved by a mean of 12% (39% at worst), mostly downwards. The RPA, at r²SCAN's structures, differed from 113 full shells' barriers by a mean of 4%, and VASP's r²SCAN from 14 barriers by 1%. In cells four times as large, 9 barriers at charge +1 moved by a mean of 1.4%, and 3 other saddles weren't found again. Real films have rarer and deeper traps, and other defects, than a few small cells do.", "film_alone": {"atoms_in_a_cell": {"Si": 30, "C": 10, "O": 55, "H": 30}, "density_g_per_cm3": 1.79, "r²SCAN_permittivity_at_Γ_as_a_median_of_three_cells": {"static": 3.27, "optical": 2.07}, "gap_at_Γ_eV": {"r²SCAN": 6.36, "r²SCAN+rVV10": 6.22, "PBEsol": 5.68, "HSE06": 7.25, "DD-PBE0": 10.12}}, "definitions": "A cell's barrier is the highest top on the lowest chain of hops found that takes the guest from its lowest site to a site at least 10 Å away, and counts from the lowest site. The search, in r²SCAN, pulled the guest from the low sites in many directions, ran elastic bands between some of them, converged the saddles that mattered, and relaxed to both sides of each. The other methods were run only at the first site and r²SCAN's one or two highest tops, so they can miss their own highest. It's that atom's own barrier, with no field and no other defect. The charge is the whole cell's, and the barrier has no correction for its images. The film's strain energy is that of its atoms as they stand, with the guest taken away, over the untouched film. Its lasting change compares the last site with the first, each emptied and relaxed. Two of the film's atoms count as bonded up to 0.33 Å over their covalent radii's sum, unless both are Si, Ge, B or P and they share two or more N, O or C neighbours. A bond is listed as broken or made only if their distance also changes by over 0.5 Å, and a metal's contacts with metals, Si or Ge aren't listed.", "this_charge's_mean_energy_over_the_stablest_at_mid-gap_eV": {"r²SCAN": 0.0, "HSE06": 0.0}, "mean_barrier_eV": {"r²SCAN": 3.01, "r²SCAN+rVV10": 2.97, "PBEsol": 2.92, "HSE06": 3.17, "DD-PBE0": 3.31}, "methods_spread_percent_of_r²SCAN's": 13, "methods_agree_on_the_cells'_order": true, "rates": {"about": "log₁₀ of the rate a second of such a move, from each method's mean barrier, with an assumed prefactor of 10¹³ a second, no field, and the film and the charge unchanged. An error of 0.2 eV is 1.5 powers of ten at 400 °C.", "100 °C": {"r²SCAN": -27.7, "r²SCAN+rVV10": -27.1, "PBEsol": -26.4, "HSE06": -29.8, "DD-PBE0": -31.7, "r²SCAN's_slowest_and_fastest_cells": [-33.9, -19.2]}, "400 °C": {"r²SCAN": -9.5, "r²SCAN+rVV10": -9.2, "PBEsol": -8.9, "HSE06": -10.7, "DD-PBE0": -11.8, "r²SCAN's_slowest_and_fastest_cells": [-13.0, -4.8]}}, "by_cell": {"cell 1": {"search": "7 paths that a learned potential proposed, 333 pulls (40 of them drawing together atoms of the film that had lost a bond) and 14 bands met 230 sites and 44 converged saddles, in 21,830 force calls, of which the last 7,577 gained little or nothing.", "barrier_eV": {"r²SCAN": 3.16, "r²SCAN+rVV10": 3.08, "PBEsol": 3.08, "HSE06": 3.4, "DD-PBE0": 3.47, "r²SCAN in VASP 6.6.1": 3.19}, "r²SCAN": {"lowest_site": {"film's_bonds_changed": {"broken": {"Si–O": 1}}, "neighbours_Å": "O 2.15, O 2.56, O 2.72, O 2.75, O 2.76, O 2.78, O 2.79, O 3.15", "guest's_Bader_charge_e": 2.09, "cell's_moment_μB": 0, "highest_filled_level": {"over_the_film's_valence_edge_eV": 2.12, "share_on_the_guest": 0.15}, "lowest_empty_level": {"over_the_film's_valence_edge_eV": 5.0, "share_on_the_guest": 0.88}, "film's_strain_energy_eV": 7.14, "atoms_within_3.6_Å_of_the_guest_xyz": "O 1.27 1.66 0.52; O 1.82 -1.72 -0.53; O -1.25 1.95 -1.42; O -2.02 -1.07 1.53; O 0.00 0.29 -2.74; O -1.63 1.98 1.06; O -2.32 -1.23 -0.96; Si 1.64 -2.07 1.21; O -0.72 0.61 3.01; Si -1.96 2.86 -0.28; Si -0.61 1.83 -2.92; Si -3.21 -1.33 0.43; Si -1.05 2.17 2.59"}, "highest_top": {"distance_from_the_lowest_site_Å": 4.9, "film's_bonds_changed_since_then": {"made": {"Si–O": 1}}, "neighbours_Å": "H 2.46, O 2.56, O 2.64, O 2.79, O 2.98, O 3.02, O 3.15", "guest's_Bader_charge_e": 1.41, "cell's_moment_μB": 0.0, "guest's_Hirshfeld_moment_μB": 0.08, "highest_filled_level": {"over_the_film's_valence_edge_eV": 3.73, "share_on_the_guest": 0.39}, "lowest_empty_level": {"over_the_film's_valence_edge_eV": 4.51, "share_on_the_guest": 0.93}, "film's_strain_energy_eV": 2.24, "atoms_within_3.6_Å_of_the_guest_xyz": "H -1.14 1.98 0.91; O 2.13 -0.93 1.06; O -2.14 -1.12 1.06; O 1.27 0.97 -2.28; C -2.17 1.61 1.21; O 2.46 1.53 0.70; O 1.06 -1.52 -2.39; O -0.86 0.01 3.03; Si -2.27 0.05 2.20; H -2.77 1.55 0.29; H -2.54 0.58 -2.29; Si 3.29 0.23 1.25; Si 2.15 -2.61 1.07; Si -1.90 -2.84 1.05"}, "hops": [{"top_eV": 3.16, "neighbours_at_the_top_Å": "H 2.46, O 2.56, O 2.64, O 2.79, O 2.98, O 3.02, O 3.15", "next_site_eV": 1.16, "neighbours_there_Å": "H 2.06, C 2.46, O 2.64, O 2.65, O 2.68, O 3.04, O 3.08", "guest_moves_Å": 5.3, "film's_largest_move_Å": 2.8, "lesser_sites_passed": 2}, {"top_eV": 1.69, "neighbours_at_the_top_Å": "H 2.05, C 2.44, O 2.64, O 2.82, O 2.85, O 2.86, O 3.23", "next_site_eV": 1.0, "neighbours_there_Å": "H 2.06, C 2.44, O 2.63, O 2.71, O 2.76, O 3.10, O 3.12", "guest_moves_Å": 0.7, "film's_largest_move_Å": 3.3, "lesser_sites_passed": 1}, {"top_eV": 2.82, "neighbours_at_the_top_Å": "H 2.48, H 2.48, O 2.61, O 2.73, O 2.89", "next_site_eV": 1.14, "neighbours_there_Å": "O 2.07, O 2.57, O 2.70, H 2.90, H 2.91, O 2.97, Si 3.12", "guest_moves_Å": 2.0, "film's_largest_move_Å": 2.2}, {"top_eV": 3.07, "top_is": "the highest point of a pull or a band, as no saddle converged", "neighbours_at_the_top_Å": "H 2.26, O 2.54, O 2.55, O 2.67, O 2.81, O 3.21", "next_site_eV": 1.2, "neighbours_there_Å": "H 2.08, O 2.54, C 2.55, O 2.70, O 2.85, O 2.85", "guest_moves_Å": 3.1, "film's_largest_move_Å": 2.5, "lesser_sites_passed": 3}, {"top_eV": 1.79, "neighbours_at_the_top_Å": "H 2.05, C 2.44, O 2.81, H 2.86, H 2.92, O 3.01", "next_site_eV": 1.34, "neighbours_there_Å": "H 2.06, C 2.48, O 2.70, H 2.71, H 2.83, O 2.90, O 2.94", "guest_moves_Å": 2.8, "film's_largest_move_Å": 1.4}, {"top_eV": 2.78, "top_is": "the highest point of a pull or a band, as no saddle converged", "neighbours_at_the_top_Å": "H 1.97, O 2.55, H 2.58, O 2.61, C 2.65, H 2.81, H 2.94", "next_site_eV": 1.95, "neighbours_there_Å": "H 2.04, C 2.50, O 2.62, H 2.65, O 2.68, H 2.74, H 2.80, O 2.87", "guest_moves_Å": 3.4, "film's_largest_move_Å": 5.1, "lesser_sites_passed": 1}], "film's_bonds_changed_at_the_end": {"broken": {"C–H": 1}, "made": {"Si–O": 1}}, "lasting_change_in_the_film_eV": 0.0}}, "cell 2": {"search": "7 paths that a learned potential proposed, 348 pulls (34 of them drawing together atoms of the film that had lost a bond) and 9 bands met 197 sites and 57 converged saddles, in 17,993 force calls, of which the last 4,159 gained little or nothing.", "barrier_eV": {"r²SCAN": 2.38, "r²SCAN+rVV10": 2.45, "PBEsol": 2.45, "HSE06": 2.43, "DD-PBE0": 2.63}, "r²SCAN": {"lowest_site": {"film's_bonds_changed": {"broken": {"Si–O": 1}}, "neighbours_Å": "O 2.11, O 2.48, O 2.50, O 2.71, O 2.73, O 2.79, O 2.89, O 2.97", "guest's_Bader_charge_e": 2.25, "cell's_moment_μB": 0, "highest_filled_level": {"over_the_film's_valence_edge_eV": 1.19, "share_on_the_guest": 0.01}, "lowest_empty_level": {"over_the_film's_valence_edge_eV": 4.25, "share_on_the_guest": 0.94}, "film's_strain_energy_eV": 8.84, "atoms_within_3.6_Å_of_the_guest_xyz": "O 0.05 -1.56 -1.42; O -1.44 1.95 -0.49; O 1.10 2.20 -0.43; O 0.82 -0.78 2.47; O -1.41 -1.57 1.73; O -0.07 1.31 -2.46; O -2.80 0.22 0.67; O 2.72 0.32 -1.14; Si -0.26 2.77 -1.54; Si -0.19 -2.07 2.71; Si -3.02 1.58 -0.27; Si 2.60 1.97 -1.03; Si 0.88 -1.90 -2.76; Si -2.77 -0.70 2.02"}, "highest_top": {"distance_from_the_lowest_site_Å": 5.2, "film's_bonds_changed_since_then": {"broken": {"Si–O": 2}, "made": {"Si–Si": 1, "Si–O": 1}}, "neighbours_Å": "O 1.83, O 2.64, H 2.75, O 2.78, H 2.81", "cell's_moment_μB": 0, "highest_filled_level": {"over_the_film's_valence_edge_eV": 0.19, "share_on_the_guest": 0.25}, "lowest_empty_level": {"over_the_film's_valence_edge_eV": 4.61, "share_on_the_guest": 0.45}, "film's_strain_energy_eV": 8.49, "atoms_within_3.6_Å_of_the_guest_xyz": "O -1.58 -0.35 -0.85; O 0.41 -2.60 0.16; H 0.91 2.45 0.82; O 0.26 -1.39 2.39; H 1.55 2.18 -0.86; H -0.48 0.47 -2.90; H 1.32 0.48 -2.68; C 1.67 2.74 0.08; Si -0.22 -2.78 1.67; H -1.57 2.24 -1.99; C 0.49 0.24 -3.36; O 0.25 -2.41 -2.46; O -1.81 -2.63 1.55"}, "hops": [{"top_eV": 2.35, "neighbours_at_the_top_Å": "O 2.12, O 2.34, O 2.48, O 2.65, O 2.95, O 3.05, O 3.08, O 3.14", "next_site_eV": 0.89, "neighbours_there_Å": "O 2.12, O 2.19, O 2.65, O 2.65, O 2.69, O 2.70, O 2.88, O 3.28", "guest_moves_Å": 1.3, "film's_largest_move_Å": 3.1, "lesser_sites_passed": 2}, {"top_eV": 1.39, "neighbours_at_the_top_Å": "O 2.08, O 2.16, O 2.66, O 2.78, O 2.86, O 3.00, O 3.30", "next_site_eV": 0.97, "neighbours_there_Å": "O 2.11, O 2.13, O 2.77, O 2.87, O 2.89, H 2.96, H 2.97, O 3.17", "guest_moves_Å": 2.8, "film's_largest_move_Å": 2.2, "lesser_sites_passed": 1}, {"top_eV": 2.14, "neighbours_at_the_top_Å": "O 2.03, O 2.36, O 2.69, O 2.74, O 2.77, H 2.90, H 2.95, O 3.24", "next_site_eV": 1.42, "neighbours_there_Å": "O 1.88, O 2.61, O 2.66, O 2.77, O 2.81, H 2.89, O 2.89", "guest_moves_Å": 2.4, "film's_largest_move_Å": 2.4, "lesser_sites_passed": 2}, {"top_eV": 2.38, "neighbours_at_the_top_Å": "O 1.83, O 2.64, H 2.75, O 2.78, H 2.81", "next_site_eV": 1.93, "neighbours_there_Å": "O 1.84, H 2.67, O 2.68, O 2.72, O 2.80, H 2.90, O 3.26", "guest_moves_Å": 3.4, "film's_largest_move_Å": 3.3, "lesser_sites_passed": 2}, {"top_eV": 2.33, "neighbours_at_the_top_Å": "O 1.83, O 2.64, O 2.76, H 2.82, H 2.83, O 3.00", "next_site_eV": 1.78, "neighbours_there_Å": "O 1.85, O 2.78, O 2.81, O 2.87, O 2.90, O 2.93, O 2.99, O 3.12", "guest_moves_Å": 5.1, "film's_largest_move_Å": 2.8, "lesser_sites_passed": 3}, {"top_eV": 2.23, "neighbours_at_the_top_Å": "O 1.83, O 2.83, H 2.87, O 3.04, O 3.10, O 3.24, O 3.33", "next_site_eV": 2.09, "neighbours_there_Å": "O 1.83, O 2.63, H 2.76, H 2.80, O 2.80, O 3.10", "guest_moves_Å": 6.4, "film's_largest_move_Å": 5.4, "lesser_sites_passed": 2}], "film's_bonds_changed_at_the_end": {"broken": {"Si–O": 2}, "made": {"Si–Si": 1, "Si–O": 1}}, "lasting_change_in_the_film_eV": 4.2}}, "cell 3": {"search": "3 paths that a learned potential proposed, 351 pulls (55 of them drawing together atoms of the film that had lost a bond) and 6 bands met 176 sites and 31 converged saddles, in 16,506 force calls, of which the last 7,525 gained little or nothing.", "barrier_eV": {"r²SCAN": 3.48, "r²SCAN+rVV10": 3.37, "PBEsol": 3.24, "HSE06": 3.68, "DD-PBE0": 3.84}, "r²SCAN": {"lowest_site": {"film's_bonds_changed": {"broken": {"Si–O": 2}, "made": {"Si–Si": 1}}, "neighbours_Å": "O 2.11, O 2.16, O 2.70, O 2.74, O 2.74, O 2.76", "guest's_Bader_charge_e": 2.2, "cell's_moment_μB": 0, "lowest_empty_level": {"over_the_film's_valence_edge_eV": 4.78, "share_on_the_guest": 0.75}, "film's_strain_energy_eV": 9.22, "atoms_within_3.6_Å_of_the_guest_xyz": "O -0.71 1.93 0.47; O 1.96 0.53 -0.73; O -1.19 -1.41 -1.97; O -0.32 -1.51 2.26; O -0.76 1.07 -2.40; O -0.69 -2.67 0.11; H -2.97 -0.08 0.97; H 1.78 1.46 2.41; Si -1.29 -0.28 -3.16; Si -0.18 -3.05 1.62; Si -0.97 -2.99 -1.48; Si 2.63 1.77 -1.55; H -3.44 0.93 -0.43"}, "highest_top": {"distance_from_the_lowest_site_Å": 6.6, "film's_bonds_changed_since_then": {"broken": {"Si–O": 2}, "made": {"Si–O": 2}}, "neighbours_Å": "O 2.06, O 2.30, O 2.59, O 2.63, H 2.78, O 2.80, H 2.83, H 2.91", "guest's_Bader_charge_e": 2.14, "cell's_moment_μB": 0, "lowest_empty_level": {"over_the_film's_valence_edge_eV": 4.19, "share_on_the_guest": 0.81}, "film's_strain_energy_eV": 10.95, "atoms_within_3.6_Å_of_the_guest_xyz": "O 1.61 0.76 1.04; O 1.99 -0.50 -1.04; O -0.35 -2.57 -0.03; O 0.77 1.44 -2.07; H -1.13 2.47 0.58; O 0.28 -1.62 2.27; H -1.06 -0.80 -2.50; H -2.47 -0.51 -1.45; C -0.40 3.03 -0.02; C -1.93 -1.27 -2.02; H 0.56 3.01 0.49; Si 3.07 -0.02 0.84; Si 2.14 0.43 -2.37; Si -0.33 2.63 -1.84; Si -0.15 -3.04 1.57; Si -1.59 -2.86 -1.14; O -1.79 2.01 -2.23"}, "hops": [{"top_eV": 3.31, "top_is": "the highest point of a pull or a band, as no saddle converged", "neighbours_at_the_top_Å": "O 2.02, O 2.55, H 2.59, O 2.61, O 2.62, H 2.67, H 2.75, H 2.93, O 2.96", "next_site_eV": 2.44, "neighbours_there_Å": "O 2.01, O 2.61, O 2.63, H 2.72, H 2.74, O 2.82, O 2.88, O 3.03, O 3.20", "guest_moves_Å": 2.6, "film's_largest_move_Å": 3.6}, {"top_eV": 2.9, "neighbours_at_the_top_Å": "O 1.90, O 2.62, H 2.73, H 2.77, O 2.78, O 2.95, O 2.99, O 3.29", "next_site_eV": 2.62, "neighbours_there_Å": "O 1.96, O 2.62, H 2.76, O 2.77, O 2.89, O 2.93, O 2.99", "guest_moves_Å": 1.3, "film's_largest_move_Å": 1.4}, {"top_eV": 3.03, "top_is": "the highest point of a pull or a band, as no saddle converged", "neighbours_at_the_top_Å": "O 2.00, O 2.55, O 2.61, O 2.71, O 2.73, O 2.75, O 3.15", "next_site_eV": 2.06, "neighbours_there_Å": "O 2.08, O 2.23, O 2.61, O 2.66, O 2.90, O 3.07, O 3.29", "guest_moves_Å": 0.7, "film's_largest_move_Å": 1.2, "lesser_sites_passed": 1}, {"top_eV": 3.48, "neighbours_at_the_top_Å": "O 2.06, O 2.30, O 2.59, O 2.63, H 2.78, O 2.80, H 2.83, H 2.91", "next_site_eV": 2.91, "neighbours_there_Å": "O 1.84, O 2.73, H 2.79, H 2.82, H 2.82, O 2.84, H 2.85, O 3.04, O 3.10", "guest_moves_Å": 3.7, "film's_largest_move_Å": 3.7, "lesser_sites_passed": 4}, {"top_eV": 3.4, "neighbours_at_the_top_Å": "O 1.83, O 2.73, H 2.79, H 2.83, O 2.84, O 2.94, O 3.17", "next_site_eV": 2.22, "neighbours_there_Å": "O 1.84, O 2.77, O 2.79, O 3.06, O 3.07, O 3.14, O 3.28", "guest_moves_Å": 4.9, "film's_largest_move_Å": 5.5, "lesser_sites_passed": 1}, {"top_eV": 2.99, "neighbours_at_the_top_Å": "O 1.81, O 2.72, H 2.81", "next_site_eV": 2.61, "neighbours_there_Å": "O 1.82, O 2.73, O 2.86, O 3.11, O 3.22", "guest_moves_Å": 5.2, "film's_largest_move_Å": 2.8}], "film's_bonds_changed_at_the_end": {"broken": {"Si–O": 3}, "made": {"Si–O": 3}}, "lasting_change_in_the_film_eV": 4.29}}}, "doubts": ["Some of these results are doubtful; see the notes after them."], "notes_on_the_results": {"doubts": ["In cell 2 the guest leaves the film damaged, so a lower way probably exists, which may be a collective one.", "In cell 3 the guest leaves the film damaged, so a lower way probably exists, which may be a collective one."]}, "run_times": ["further relaxations at one charge, in r²SCAN at the searches' cutoff, in our DFT code, 3 runs (126 atoms): 1,886 to 2,391 s each on 8 vCPUs (AMD EPYC).", "a stretch of the search for hops, in r²SCAN at the searches' cutoff, in our DFT code, 3 runs (126 atoms): 7,230 to 7,849 s each on 8 vCPUs (AMD EPYC, Intel Xeon).", "a stretch of the search for hops, in r²SCAN at the searches' cutoff, in our DFT code, 15 runs (126 atoms): 3 to 10,392 s each on 16 vCPUs (AMD EPYC, AMD EPYC 9755, Intel Xeon, Intel Xeon 6975P-C).", "searches for saddles and their ends with a learned potential, and not DFT, 6 runs (126 atoms): 498 to 862 s each on one shared H100.", "saddles from proposed paths, in r²SCAN at the searches' cutoff, in our DFT code, 3 runs (126 atoms): 2,950 to 7,888 s each on 8 vCPUs (AMD EPYC, AMD EPYC 9755).", "single points in r²SCAN, with the search for lower states, in our DFT code, 11 runs (125 to 126 atoms): 81 to 2,254 s each on 8 vCPUs (AMD EPYC, Intel Xeon).", "single points in r²SCAN, then r²SCAN+rVV10, then PBEsol, with the search for lower states, in our DFT code, 9 runs (126 atoms): 155 to 1,627 s each on 8 vCPUs (AMD EPYC, Intel Xeon).", "single points in HSE06, then DD-PBE0, with the search for lower states, in our DFT code, 3 runs (126 atoms): 35 to 48 s each on one H100.", "relaxations of the film with the guest taken out, in r²SCAN at the searches' cutoff, in our DFT code, 3 runs (125 atoms): 492 to 1,481 s each on 4 vCPUs (AMD EPYC, Intel Xeon).", "single points in HSE06, then DD-PBE0, with the search for lower states, in our DFT code, 6 runs (126 atoms): 653 to 1,631 s each on 16 vCPUs (Intel Xeon)."]}